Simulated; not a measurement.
{"property": "capture of carriers at a defect's level", "host": "β-Ga₂O₃", "formula": "Ga2O3", "space_group": "C2/m", "defect": "Pb on a site of Ga", "symbol": "Pb_Ga", "level": "(0/-1)", "lies_on": "site 2 of Ga's 2 kinds (6 O at a mean 2.00 Å in the crystal)", "series": ["Capture at the levels of Pb_Ga in β-Ga₂O₃", "Capture at the (0/-1) level of Pb_Ga in β-Ga₂O₃, alone and with a neighbouring defect", "Capture at the (0/-1) level of defects on a site of Ga in β-Ga₂O₃", "Capture at the (0/-1) level of Pb on a cation's site, in several hosts"], "method": "Every value is calculated by DFT, and not measured, in our plane-wave PAW DFT code. Each is under its method's name: the screened hybrid HSE06; DD-r²SCAN, which is r²SCAN with a share of 1/ε∞ = 0.265 of unscreened exact exchange; the middle-range hybrid HISS; or plain r²SCAN, whose gap is too narrow. The cell has 170 sites, on r²SCAN's lattice, with one mean-value k-point and smooth cutoffs centred on 510 eV (HSE06 and HISS) and 540 eV (DD-r²SCAN and r²SCAN). Each charge's start came from a search of many sites, shapes and spins in r²SCAN and HSE06. HSE06 relaxed those starts. To find two states that a downhill path joins, one charge's structure is then given the other charge and relaxed. Each method relaxed both states at those spins, and followed each along the line through the minima, with closed shells kept unpolarised. Lower electronic states were searched for at both minima's structures, and not at the other points. The points take a looser SCF tolerance than the default, which moved a test's energy by under 0.2 meV. Where the carrier leaves its orbital on the defect, the difference of the two curves is extended as a straight line. Levels have Kumagai and Oba's correction (Phys. Rev. B 89, 195205), and count from that method's own band edges. The ions beyond the cell are added, as a second vibration that a point charge displaces, to the relaxation energies, Huang–Rhys factors, light, barriers and cross-sections. Cross-sections follow Alkauskas, Yan and Van de Walle (Phys. Rev. B 90, 075202), on each method's anharmonic curves. All take HSE06's electron–phonon coupling with the bands within 26 meV of the edge, uncorrected for the cell's charge, and a point charge's Sommerfeld factor at HSE06's harmonic mean mass. That analysis is by our own code. There is no spin–orbit coupling, dispersion term, vibrational entropy or narrowing of the gap by vibrations.", "lab_check": {"result": "This kind missed most of the marks that were set before it was compared with measurements. Only its levels passed. The figures are HSE06's, mostly for Si, Ge and GaN, and no gate oxide or silicon nitride was checked.", "levels": "Passed in HSE06 and DD-r²SCAN, and missed in the other two. 55 of 57 were found, and missed by 0.13 eV on average (10% of the gap), and by up to 0.67. DD-r²SCAN's missed by 0.13, HISS's by 0.18 and r²SCAN's by 0.28. Differences within a host missed by 0.14 eV, which is 90% of their mean size, though those over 0.2 eV had the right sign in 93% of pairs. The only three in oxides (Ga₂O₃ and ZnO) were all about 0.4 eV too shallow (34 to 71% of their depth). HSE06's gaps of GaN and AlN are 8% too narrow, and the other hybrids' 5 to 16% too wide. Oxides' gaps may be further off.", "relaxation_energies": "Missed. 20 were too large by 0.17 eV on average (53% of the measured mean), as an offset and not a factor, and the other hybrids' were larger still. In GaN about 0.07 eV of that comes from how the measured ones are defined. Changes within a host were good to 28%, and those over 0.1 eV had the right sign in 96% of pairs. Ten phonon energies were 37% too low, largely as they leave out the ions beyond the cell.", "light": "Missed. All 16 energies were too low, by 0.45 eV on average (17%; DD-r²SCAN's missed by 12% and HISS's by 11%) and by up to 1.3 in ZnO, though changes over 0.2 eV within a host all had the right sign. Ten widths in GaN were within 11% on average, but their order was unreliable.", "cross_sections": "Missed badly. 30 of 44 got a value. The 16 that release under three times their relaxation energy were off by a median factor of 10, and by up to 10⁵. The other 14 were off by a median factor of about 6,000, and by up to 10¹⁰ or more, nearly all too low, as were all 7 at attractive centres.", "barriers": "Missed. The cross-sections' own had a value for only 11, which missed by 0.02 eV on average, or as much as their size. Of the 16 classical barriers on the curves, 8 were under 0.1 eV, and the rest were 0.12 to 2.3 eV. So a high barrier or a small cross-section here doesn't show that the real capture is slow."}, "known_error": "A random sample, of 69 levels of 25 defects, was repeated in HSE06 in a cell about twice as large, at one k-point. In gaps over 2 eV the levels moved by 0.3% of the gap on average, the relaxation energies by 1.5% of their mean and the barriers by 5% of theirs. In narrower gaps those were 1.3%, 7% and 27%, the last mostly in a few cases. Cross-sections typically moved under twofold, but at worst by over 10⁵ (in Ge). By the later, fuller set of those repeats, about one in nine distances between the minima, and one in seven Huang–Rhys factors, moved by 10% or more. Searching 26 crossings in all coordinates changed their barriers by about 20% of their mean, and lowered 5 by over 0.1 eV. In a small cell, VASP's HSE06 repeated 172 sums of the two relaxation energies to 0.3% of their mean in the wider gaps, and to 0.5% in the narrower. In one more it ended in another electronic state, and was 55% higher. A barrier that rests on an extended curve is rough. Searching 47 defects again, with three times the random moves, found a state that was over 0.1 eV lower at 5 of their 154 stable charges (3%), all in oxides.", "definitions": "Q is the mass-weighted distance along the straight line from the higher charge's minimum (x = 0) to the lower's (x = 1). A charge's relaxation energy is its energy at the other's structure above its own minimum. Its phonon energy is from the cell's curvature along Q about that minimum, and its Huang–Rhys factor counts the phonons in its relaxation. A barrier on the curves is the least classical energy at which the two states meet, with the carrier at its band's edge. Tunnelling or a crossing off the line can make a real activation energy far lower, and a repulsive centre's field adds to it. Marcus's is (released − λ)²/4λ, for the mean relaxation energy λ, where the two are within twofold. A capture is inverted if it releases more than the final charge's relaxation energy. Light's energies are vertical ones, between the level and that band's edge. They're given where they lie in the gap and both charges keep the carrier on the defect, and don't show that it glows. A width is at half height, for a Gaussian. It takes one vibration along the line for all those in the cell, and so is narrower than they would give wherever soft and stiff ones both take part. A cross-section is for direct capture by many phonons alone, into one final structure, and is the coefficient over √(3kT/m), with the density-of-states mass. It leaves out capture through excited or hydrogen-like states, other vibrations, Auger capture and light, so a real one can be far larger. The carrier is taken to be in its band, though many oxides trap holes by themselves. A host's atom between the sites, with an empty site beside it, has sometimes just swung aside by about 1 Å, with its bonds whole. A small v is a vacancy.", "notes_with_values_in_HSE06_unless_they_name_another_method": ["In this host HSE06 traps a hole with no defect, about 0.24 eV from its band's edge. So a defect binds one only by as much as its level is deeper than that.", "Some of these results are doubtful; see the notes after them."], "band_gap_eV": {"HSE06": 4.21, "DD-r²SCAN": 5.54, "HISS": 5.39, "r²SCAN": 3.02}, "level_above_valence_band_eV": {"HSE06": 3.33, "DD-r²SCAN": 4.02, "HISS": 3.94, "r²SCAN": 2.5}, "distance_between_the_minima_u½Å": {"HSE06": 2.23, "DD-r²SCAN": 2.23, "HISS": 2.29, "r²SCAN": 2.14}, "longest_move_of_an_atom_Å": {"HSE06": 0.2, "DD-r²SCAN": 0.2, "HISS": 0.2, "r²SCAN": 0.18}, "part_of_each_relaxation_energy_from_ions_beyond_the_cell_eV": 0.3, "states": [{"charge": 0, "net_spin_μB": 1, "structure_in_HSE06": "One Pb lies on a 6-fold site of Ga, with 6 O at 2.19 to 2.35 Å.", "relaxation_energy_eV": {"HSE06": 1.07, "DD-r²SCAN": 1.15, "HISS": 1.22, "r²SCAN": 0.95}, "phonon_energy_meV": {"HSE06": 37, "DD-r²SCAN": 39, "HISS": 40, "r²SCAN": 35}, "Huang_Rhys_factor": {"HSE06": 25.0, "DD-r²SCAN": 25.0, "HISS": 27.0, "r²SCAN": 22.0}}, {"charge": -1, "net_spin_μB": 0, "structure_in_HSE06": "One Pb lies on a 6-fold site of Ga, with 6 O at 2.28 to 2.47 Å.", "relaxation_energy_eV": {"HSE06": 1.01, "DD-r²SCAN": 1.14, "HISS": 1.23, "r²SCAN": 0.84}, "phonon_energy_meV": {"HSE06": 36, "DD-r²SCAN": 37, "HISS": 38, "r²SCAN": 34}, "Huang_Rhys_factor": {"HSE06": 24.0, "DD-r²SCAN": 26.0, "HISS": 28.0, "r²SCAN": 20.0}}], "electron_capture": {"reaction": "Pb_Ga(0) + e⁻ → Pb_Ga(-1)", "centre": "neutral", "energy_released_eV": {"HSE06": 0.87, "DD-r²SCAN": 1.52, "HISS": 1.45, "r²SCAN": 0.52}, "barrier_on_the_curves_eV": {"HSE06": 0.01, "DD-r²SCAN": 0.04, "HISS": 0.01, "r²SCAN": 0.04}, "Marcus's_barrier_eV": {"HSE06": 0.01, "DD-r²SCAN": 0.03, "HISS": 0.01, "r²SCAN": 0.04}, "emitted_light_eV": {"DD-r²SCAN": 0.38, "HISS": 0.22}, "absorbed_light_that_frees_the_carrier_eV": {"HSE06": 1.95, "DD-r²SCAN": 2.67, "HISS": 2.67, "r²SCAN": 1.47}, "direct_multiphonon_cross_section_at_300_K_cm²": {"HSE06": 1.5e-13, "DD-r²SCAN": 7.7e-14, "HISS": 1.5e-13, "r²SCAN": 4.9e-14}, "its_range_among_the_hybrids_in_decades": 0.3, "in_HSE06": {"coupling_eV_per_u½Å": 0.18, "coupling_taken_at": "Pb_Ga(-1)", "Sommerfeld_factor_at_300_K": 1.0, "coefficient_at_300_K_cm³_per_s": 3.4e-06, "cross_section_cm²": {"150 K": 2.4e-13, "450 K": 1.1e-13}, "its_activation_energy_near_300_K_eV": -0.02}}, "hole_capture": {"reaction": "Pb_Ga(-1) + h⁺ → Pb_Ga(0)", "centre": "attractive", "energy_released_eV": {"HSE06": 3.33, "DD-r²SCAN": 4.02, "HISS": 3.94, "r²SCAN": 2.5}, "Marcus's_barrier_eV": {"HSE06": 1.26, "DD-r²SCAN": 1.81, "HISS": 1.51, "r²SCAN": 0.72}, "emitted_light_eV": {"HSE06": 2.26, "DD-r²SCAN": 2.87, "HISS": 2.72, "r²SCAN": 1.55}, "its_width_at_0_K_eV": {"HSE06": 0.52, "DD-r²SCAN": 0.54, "HISS": 0.55, "r²SCAN": 0.5}, "absorbed_light_that_frees_the_carrier_eV": {"DD-r²SCAN": 5.16, "HISS": 5.17}, "doubts_on_the_cross_section": "In HSE06 the capture releases over three times its relaxation energy, where one vibration gives far too little, and other routes usually take over. An attractive centre often captures much faster through its hydrogen-like states.", "direct_multiphonon_cross_section_at_300_K_cm²": {"HSE06": "under 1e-24", "DD-r²SCAN": "under 1e-24", "HISS": "under 1e-24", "r²SCAN": 6.6e-22}, "in_HSE06": {"coupling_eV_per_u½Å": 0.0014, "coupling_taken_at": "Pb_Ga(0)", "Sommerfeld_factor_at_300_K": 28.0}}, "agreement_between_methods": {"the_level_lies": {"in the gap's upper half": "HSE06, DD-r²SCAN, HISS and r²SCAN"}, "the_lower_barrier_on_the_curves_is": {"the electron's": "HSE06, DD-r²SCAN, HISS and r²SCAN"}, "the_electron's_capture_is": {"not inverted": "HSE06 and r²SCAN", "inverted": "DD-r²SCAN and HISS"}, "the_hole's_capture_is": {"inverted": "HSE06, DD-r²SCAN, HISS and r²SCAN"}, "range_of_λ_among_the_hybrids_as_percent_of_its_mean": 16}, "atoms_in_HSE06": {"orbital_that_takes_the_carrier": "By Löwdin's projections at x = 0.5 and one k-point, which can make like atoms differ, it has 32% on Pb1 (mostly s), 13% on O2 (mostly p), 13% on O3 (mostly p), 9% on O1 (mostly p), 7% on O4 (mostly p) and 5% on O5 (mostly p), and 3% on the half of the atoms that is furthest from the defect.", "bonds_and_near_distances_that_change_most_Å_from_0_to_-1": ["O3–Pb1 2.203 → 2.346", "O2–Pb1 2.202 → 2.344", "O4–Pb1 2.279 → 2.408", "O6–Pb1 2.345 → 2.474", "O5–Pb1 2.344 → 2.471", "O1–Pb1 2.186 → 2.281"], "columns": "atom | place at x = 0, in Å from the defect's middle | move to x = 1, in Å | moments at x = 0 and 1, in μB | Bader charges likewise", "nearest_atoms": ["Pb1 | 0.00 0.00 0.00 | -0.01 0.00 -0.10 | 0.29 0.00 | 1.81 1.44", "O1 | -2.17 0.00 -0.22 | -0.11 0.00 0.02 | 0.10 0.00 | -1.30 -1.34", "O2 | 0.49 -1.82 -1.15 | 0.09 -0.16 -0.07 | 0.14 0.00 | -1.28 -1.34", "O3 | 0.49 1.82 -1.15 | 0.09 0.16 -0.07 | 0.14 0.00 | -1.28 -1.34", "O4 | 2.08 0.00 0.93 | 0.06 0.00 0.07 | 0.08 0.00 | -1.31 -1.35", "O5 | -0.12 1.68 1.63 | 0.02 0.06 0.02 | 0.07 0.00 | -1.32 -1.34", "O6 | -0.12 -1.68 1.63 | 0.01 -0.07 0.02 | 0.07 0.00 | -1.32 -1.34"]}, "curves_in_HSE06": {"columns": "x | Q in u½Å | the cell's energy in eV above its own minimum, of Pb_Ga(0) | of Pb_Ga(-1). Brackets mark a point that the curve leaves out, as one charge's electrons are changing their state there or before it, and a dash one that wasn't obtained.", "points": ["-2.24 | -5.00 | 3.205 | –", "-1.42 | -3.16 | 1.269 | (2.692)", "-0.85 | -1.90 | 0.566 | (1.909)", "-0.41 | -0.92 | 0.143 | (1.297)", "0.00 | 0.00 | 0.000 | 0.717", "0.25 | 0.56 | 0.051 | 0.417", "0.50 | 1.12 | 0.202 | 0.188", "0.75 | 1.68 | 0.446 | 0.047", "1.00 | 2.23 | 0.776 | 0.000", "1.43 | 3.19 | 1.520 | 0.137", "1.90 | 4.25 | 2.560 | 0.589", "2.41 | 5.37 | 3.870 | 1.384", "2.96 | 6.61 | (5.462) | 2.581"]}, "host_crystal": {"primitive_cell_Å": ["0.0000 3.0398 0.0000", "-1.3888 0.0000 5.6410", "6.1283 -1.5199 0.0022"], "supercell_matrix": [[-2, -2, -1], [-4, 1, 0], [1, -1, -2]], "nearest_image_Å": 12.6, "means_over_directions_in_r²SCAN": {"optical_permittivity": 3.78, "static_permittivity": 11.0, "mean_longitudinal_optical_phonon_meV": 80}, "masses_of_one_band_and_valley_in_HSE06": {"electron": {"density_of_states": 0.27, "harmonic_mean": 0.27}, "hole": {"density_of_states": 3.7, "harmonic_mean": 3.6}}}, "notes_on_the_results": {"notes_with_values_in_HSE06_unless_they_name_another_method": ["Pb_Ga(0) is never the lowest charge (a negative U), by at least 0.05 eV: +1 and -1 are equal at 3.38 eV from the valence band's edge."]}, "run_times": ["HSE06 relaxation and search for lower electronic states in our DFT code, 3 runs (170 atoms): 22 to 28 s each on one H100.", "HSE06 in our DFT code: both charges' relaxations, the points of both curves, and the searches for lower electronic states (170 atoms): 179 s on one H100.", "HSE06 relaxation of the perfect supercell, and band edges in the primitive cell, in our DFT code (170 atoms): 19 s on one H200.", "HSE06 electron–phonon couplings with the band edges in our DFT code (170 atoms): 161 s on one H100.", "DD-r²SCAN in our DFT code: both charges' relaxations, the points of both curves, and the searches for lower electronic states (170 atoms): 227 s on one H100.", "DD-r²SCAN relaxation of the perfect supercell, and band edges in the primitive cell, in our DFT code (170 atoms): 17 s on one H200.", "HISS in our DFT code: both charges' relaxations, the points of both curves, and the searches for lower electronic states (170 atoms): 234 s on one H100.", "HISS relaxation of the perfect supercell, and band edges in the primitive cell, in our DFT code (170 atoms): 51 s on one H200.", "r²SCAN in our DFT code: both charges' relaxations, the points of both curves, and the searches for lower electronic states (170 atoms): 766 s on 32 vCPUs (AMD EPYC 9755).", "r²SCAN relaxation of the perfect supercell, and band edges in the primitive cell, in our DFT code (170 atoms): 20 s on 32 vCPUs (AMD EPYC)."]}